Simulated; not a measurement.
{"material": "amorphous Sc₀.₆Si₀.₄O₁.₀₃N₀.₄₄ on SiGe₃", "family": "amorphous insulators on silicon, germanium and other cubic channels", "design": {"channel": "SiGe3", "host": "Sc", "guest": "Si", "share": 0.4, "nitrogen": 0.3}, "what": "one periodic stack of amorphous Sc₀.₆Si₀.₄O₁.₀₃N₀.₄₄ and SiGe₃(001), with two interfaces", "formula": "Sc33Ge64N29O66Si46", "method": "A stack is periodic, with two abrupt interfaces on SiGe₃(001), and has no native oxide, interlayer, hydrogen or fixed charge. The insulator has just enough extra anions to take the electrons of the faces' cut bonds. The channel is an unstrained, ordered cell of eight atoms, and not a random alloy. The insulator was melted and quenched between the faces by the learned potential PET-MAD, with every mass set to 25 u, under restraints that keep the channel whole, its back bonds free of anions, the anions apart and the film unpolarised. Then r²SCAN relaxed it for up to about eight steps at one k-point, with the channel's inner planes held, and lined up the two sides by the potentials at their atoms. The insulator's edges are medians over 6 cells of the glass alone, which PET-MAD quenched and r²SCAN relaxed. They are from PBE0 with 1/ε∞ of exact exchange, in one snapshot of PET-MAD's zero-point and 300 K vibrations. The channel's edges are HSE06's at r²SCAN's lattice, with the valence edge raised as spin–orbit coupling raises r²SCAN's. The code is our DFT code, but for the channel's lattice and spin–orbit shift and the glass's ε∞, which are VASP's.", "check_against_measurements": {"summary": "This method failed its check, against internal photoemission from one group on 12 channels and photoemission from seven groups on silicon. Between channels, a change in the insulator's conduction edge over the channel's valence edge was 0.68 eV off (root mean square), where 0.5 was allowed and predicting no change gives 0.70. A change of insulator was 0.69 eV off for electrons, against 0.64, and 0.87 for holes, against 0.92. Without silica, both were about twice as far off as predicting no change. Against internal photoemission, the conduction edges of insulators other than silica lay 0.5 eV too low on silicon, on average, and 0.5 eV too high on germanium. Barriers for holes were 0.7 eV too high on average, and Al₂O₃'s and HfO₂'s on silicon 0.9 to 2.3 eV too high. Nine of the alloy channels weren't compared, SiGe among them. The channel's gap, which the barrier for electrons subtracts, is unchecked, as are the density, the permittivity and the bonds.", "properties": {}}, "caveats": ["The potential feels no long-range field, and it sets where the ions near the interface end up, and so the interface's dipole. Melting eight pairs again in r²SCAN moved their mean barriers by up to 0.7 eV, and the standard errors leave that out.", "A stack has a gap if r²SCAN gives it over 0.3 eV at its one k-point. The others are averaged in, and the mean is unsound if they are the majority.", "By our own rule, a cell is partly crystallised if its cations' strongest Bragg peak is over half a perfect crystal's. Glassy ones have 0.15 to 0.4 of it, and some lie between.", "The hybrid's gaps of these glasses can miss those of real films by about 2 eV either way. Silica's is 9.9 eV against a measured 8.9 (Afanas'ev and Stesmans, 2000)."], "this_stack": {"electron_barrier_ev": 3.063, "hole_barrier_ev": 1.408, "r2scan_gap_at_one_k_point_ev": 0.036}, "mean_of_all_stacks": {"electron_barrier_ev": 2.571, "hole_barrier_ev": 1.9, "percent_with_a_gap": 70.0}, "partly_crystallised": false, "strongest_bragg_peak_of_the_cations": 0.205, "mean_atom_of_the_channel_faces": {"bonds_to_insulator_anions": 1.688, "bonds_to_insulator_cations": 0.188, "bonds_along_the_face": 0.125, "share_with_under_four_bonds": 0.25}, "largest_force_left_ev_angstrom": 0.14, "quench_ps": 13.8, "structure_from_learned_potential": {"lattice_angstrom": [[11.229, 0.0, 0.0], [0.0, 11.229, 0.0], [0.0, 0.0, 32.945]], "sites_fractional": [["Ge", 0.0124, 0.0156, 0.4169], ["Ge", 0.2218, 0.2389, 0.4261], ["Ge", 0.0258, 0.4766, 0.438], ["Ge", 0.2415, 0.7748, 0.4226], ["Ge", 0.4987, 0.0478, 0.4417], ["Ge", 0.7356, 0.2515, 0.4374], ["Ge", 0.5054, 0.5259, 0.4249], ["Ge", 0.7111, 0.7208, 0.4129], ["Ge", 0.3726, 0.1273, 0.3843], ["Ge", 0.3667, 0.6335, 0.3819], ["Ge", 0.854, 0.1333, 0.3849], ["Ge", 0.8881, 0.6087, 0.3879], ["Si", 0.1176, 0.3728, 0.3799], ["Si", 0.1154, 0.8747, 0.3749], ["Si", 0.6215, 0.3751, 0.386], ["Si", 0.615, 0.8952, 0.3851], ["Si", 0.2526, 0.9991, 0.3406], ["Si", 0.2455, 0.4981, 0.3415], ["Si", 0.7468, 0.9971, 0.3414], ["Si", 0.7492, 0.4959, 0.3438], ["Ge", 0.9934, 0.2463, 0.3409], ["Ge", 0.9914, 0.7413, 0.3397], ["Ge", 0.5013, 0.252, 0.3421], ["Ge", 0.5024, 0.7591, 0.3417], ["Ge", 0.1264, 0.1236, 0.2982], ["Ge", 0.3736, 0.3764, 0.2982], ["Ge", 0.1264, 0.6236, 0.2982], ["Ge", 0.3736, 0.8764, 0.2982], ["Ge", 0.6264, 0.1236, 0.2982], ["Ge", 0.8736, 0.3764, 0.2982], ["Ge", 0.6264, 0.6236, 0.2982], ["Ge", 0.8736, 0.8764, 0.2982], ["Ge", 0.0014, 0.9986, 0.2547], ["Ge", 0.2486, 0.2514, 0.2547], ["Ge", 0.0014, 0.4986, 0.2547], ["Ge", 0.2486, 0.7514, 0.2547], ["Ge", 0.5014, 0.9986, 0.2547], ["Ge", 0.7486, 0.2514, 0.2547], ["Ge", 0.5014, 0.4986, 0.2547], ["Ge", 0.7486, 0.7514, 0.2547], ["Ge", 0.3736, 0.1236, 0.2121], ["Ge", 0.3736, 0.6236, 0.2121], ["Ge", 0.8736, 0.1236, 0.2121], ["Ge", 0.8736, 0.6236, 0.2121], ["Si", 0.1264, 0.3764, 0.2121], ["Si", 0.1264, 0.8764, 0.2121], ["Si", 0.6264, 0.3764, 0.2121], ["Si", 0.6264, 0.8764, 0.2121], ["Si", 0.2486, 0.9986, 0.1704], ["Si", 0.2486, 0.4986, 0.1704], ["Si", 0.7486, 0.9986, 0.1704], ["Si", 0.7486, 0.4986, 0.1704], ["Ge", 0.0014, 0.2514, 0.1704], ["Ge", 0.0014, 0.7514, 0.1704], ["Ge", 0.5014, 0.2514, 0.1704], ["Ge", 0.5014, 0.7514, 0.1704], ["Ge", 0.1264, 0.1236, 0.1278], ["Ge", 0.3736, 0.3764, 0.1278], ["Ge", 0.1264, 0.6236, 0.1278], ["Ge", 0.3736, 0.8764, 0.1278], ["Ge", 0.6264, 0.1236, 0.1278], ["Ge", 0.8736, 0.3764, 0.1278], ["Ge", 0.6264, 0.6236, 0.1278], ["Ge", 0.8736, 0.8764, 0.1278], ["Ge", 0.9955, 0.0041, 0.0863], ["Ge", 0.2595, 0.2452, 0.0855], ["Ge", 0.0041, 0.4979, 0.0824], ["Ge", 0.2508, 0.7539, 0.082], ["Ge", 0.5051, 0.9957, 0.0812], ["Ge", 0.7491, 0.2557, 0.0811], ["Ge", 0.5031, 0.5026, 0.0828], ["Ge", 0.7568, 0.7438, 0.084], ["Ge", 0.3776, 0.125, 0.0369], ["Ge", 0.3848, 0.6331, 0.0383], ["Ge", 0.8769, 0.1241, 0.0397], ["Ge", 0.8824, 0.6238, 0.0373], ["Si", 0.144, 0.3757, 0.045], ["Si", 0.1216, 0.8887, 0.0445], ["Si", 0.6397, 0.397, 0.0381], ["Si", 0.6421, 0.8719, 0.0424], ["Si", 0.1967, 0.0458, 0.004], ["Si", 0.2802, 0.4815, 0.0019], ["Si", 0.7812, 0.9704, 0.9981], ["Si", 0.7407, 0.5409, 0.9876], ["Ge", 0.054, 0.216, 0.0081], ["Ge", 0.9932, 0.7792, 0.9985], ["Ge", 0.4986, 0.2819, 0.9989], ["Ge", 0.5398, 0.737, 0.9951], ["N", 0.2138, 0.6724, 0.8913], ["N", 0.3822, 0.6801, 0.6302], ["N", 0.65, 0.6458, 0.9671], ["N", 0.4389, 0.3628, 0.7972], ["N", 0.9513, 0.171, 0.7351], ["O", 0.7894, 0.5369, 0.7287], ["O", 0.9936, 0.4736, 0.6845], ["O", 0.8422, 0.9889, 0.8809], ["O", 0.2025, 0.0442, 0.7559], ["O", 0.2637, 0.1585, 0.6877], ["Sc", 0.7444, 0.5703, 0.8918], ["Sc", 0.9486, 0.3851, 0.9162], ["O", 0.3727, 0.4941, 0.8648], ["O", 0.4429, 0.0541, 0.9291], ["Si", 0.0525, 0.7046, 0.7592], ["Si", 0.359, 0.6343, 0.8831], ["O", 0.696, 0.7898, 0.7051], ["O", 0.1707, 0.7609, 0.6641], ["Sc", 0.3433, 0.7569, 0.7636], ["Sc", 0.406, 0.8448, 0.5105], ["Sc", 0.0526, 0.6481, 0.8566], ["N", 0.8752, 0.8692, 0.9755], ["O", 0.0017, 0.0036, 0.8015], ["N", 0.231, 0.1137, 0.6088], ["O", 0.084, 0.0182, 0.67], ["N", 0.5528, 0.2659, 0.9469], ["O", 0.2284, 0.3545, 0.7319], ["O", 0.3321, 0.5158, 0.6926], ["Sc", 0.523, 0.5284, 0.8214], ["N", 0.9647, 0.6993, 0.8011], ["O", 0.4246, 0.9703, 0.55], ["Sc", 0.7348, 0.3246, 0.8465], ["Sc", 0.0175, 0.8507, 0.6855], ["O", 0.8634, 0.9488, 0.683], ["Si", 0.6687, 0.0811, 0.6161], ["Sc", 0.7593, 0.8786, 0.9211], ["O", 0.3904, 0.4011, 0.9836], ["N", 0.618, 0.4582, 0.8738], ["O", 0.021, 0.9359, 0.4651], ["Si", 0.1586, 0.9856, 0.4751], ["N", 0.1013, 0.7465, 0.959], ["O", 0.184, 0.4426, 0.8171], ["O", 0.6619, 0.9608, 0.6457], ["O", 0.4516, 0.8434, 0.9673], ["O", 0.442, 0.499, 0.581], ["O", 0.6497, 0.3745, 0.6266], ["Sc", 0.2573, 0.4809, 0.5814], ["Si", 0.5402, 0.2782, 0.7698], ["O", 0.4346, 0.6077, 0.7689], ["O", 0.5094, 0.287, 0.722], ["Sc", 0.1467, 0.1995, 0.734], ["N", 0.5689, 0.1761, 0.8726], ["N", 0.3286, 0.339, 0.6288], ["Si", 0.316, 0.7984, 0.6594], ["O", 0.2169, 0.8724, 0.8074], ["Si", 0.4568, 0.9091, 0.9235], ["O", 0.6752, 0.339, 0.7818], ["N", 0.1894, 0.6419, 0.7548], ["O", 0.2042, 0.5199, 0.9623], ["O", 0.4299, 0.6112, 0.9251], ["Si", 0.2664, 0.4701, 0.4782], ["Sc", 0.36, 0.3194, 0.6909], ["O", 0.0714, 0.8545, 0.7466], ["N", 0.2593, 0.8655, 0.4661], ["O", 0.1767, 0.5493, 0.4462], ["Sc", 0.1527, 0.5897, 0.6879], ["O", 0.763, 0.7533, 0.8711], ["N", 0.2381, 0.3198, 0.473], ["O", 0.015, 0.8106, 0.8739], ["O", 0.4084, 0.1261, 0.4789], ["O", 0.4435, 0.2115, 0.5539], ["N", 0.3388, 0.2723, 0.9045], ["O", 0.5296, 0.8585, 0.7698], ["N", 0.989, 0.6816, 0.7129], ["Si", 0.1262, 0.9496, 0.7791], ["N", 0.7931, 0.1607, 0.6257], ["Si", 0.2071, 0.2601, 0.612], ["Sc", 0.6049, 0.6848, 0.7415], ["Sc", 0.6915, 0.5564, 0.6354], ["O", 0.6328, 0.1357, 0.4553], ["O", 0.5784, 0.8662, 0.9007], ["Sc", 0.4034, 0.0465, 0.603], ["O", 0.6566, 0.0488, 0.5681], ["O", 0.0436, 0.2609, 0.9553], ["N", 0.7019, 0.0192, 0.9587], ["Sc", 0.8255, 0.3302, 0.7426], ["Si", 0.0086, 0.4225, 0.6356], ["N", 0.8692, 0.4734, 0.8546], ["Sc", 0.2891, 0.4856, 0.7669], ["O", 0.1943, 0.3135, 0.5654], ["Si", 0.9679, 0.1476, 0.7854], ["N", 0.3248, 0.9422, 0.6494], ["O", 0.8299, 0.2488, 0.8995], ["O", 0.3547, 0.1459, 0.8329], ["O", 0.4071, 0.4933, 0.4652], ["Si", 0.89, 0.5813, 0.6963], ["O", 0.4393, 0.7003, 0.8475], ["O", 0.0791, 0.2895, 0.6389], ["O", 0.6749, 0.0105, 0.7262], ["O", 0.8084, 0.4781, 0.9485], ["Si", 0.426, 0.6206, 0.6779], ["Sc", 0.4737, 0.4402, 0.9163], ["Sc", 0.0208, 0.3667, 0.8219], ["O", 0.0291, 0.5511, 0.9122], ["O", 0.2437, 0.5171, 0.5233], ["Sc", 0.8727, 0.8575, 0.8359], ["Sc", 0.9157, 0.127, 0.6741], ["Sc", 0.4897, 0.3229, 0.6002], ["O", 0.6096, 0.6543, 0.5968], ["N", 0.1477, 0.0943, 0.4355], ["Sc", 0.8304, 0.5681, 0.7942], ["N", 0.6111, 0.6363, 0.4406], ["O", 0.5397, 0.1505, 0.6256], ["Sc", 0.6935, 0.1586, 0.923], ["Sc", 0.3117, 0.3302, 0.8415], ["O", 0.8351, 0.6339, 0.6554], ["O", 0.5335, 0.932, 0.4779], ["N", 0.5591, 0.1229, 0.7856], ["N", 0.3865, 0.7494, 0.7032], ["O", 0.1872, 0.0248, 0.9552], ["Si", 0.1408, 0.6214, 0.9344], ["Si", 0.2219, 0.0517, 0.6558], ["Si", 0.4627, 0.1903, 0.9123], ["O", 0.9386, 0.4288, 0.7733], ["N", 0.6616, 0.6448, 0.8006], ["N", 0.8753, 0.2095, 0.8192], ["O", 0.3298, 0.8835, 0.8991], ["Sc", 0.2837, 0.1984, 0.5212], ["O", 0.1179, 0.5152, 0.6235], ["O", 0.1881, 0.0491, 0.5167], ["O", 0.5631, 0.5801, 0.6833], ["Sc", 0.1477, 0.8684, 0.9139], ["O", 0.0643, 0.2839, 0.8793], ["Sc", 0.1775, 0.1867, 0.9175], ["Sc", 0.9484, 0.13, 0.8698], ["Sc", 0.5924, 0.8047, 0.8365], ["Si", 0.4984, 0.1066, 0.8328], ["Si", 0.7188, 0.9215, 0.6893], ["Si", 0.782, 0.3106, 0.6345], ["Si", 0.6182, 0.9815, 0.7709], ["Sc", 0.2933, 0.9837, 0.8486], ["O", 0.1382, 0.0456, 0.879], ["O", 0.0965, 0.2166, 0.7952], ["O", 0.7155, 0.9274, 0.8048], ["N", 0.875, 0.4128, 0.6146], ["O", 0.8133, 0.2975, 0.6841], ["O", 0.4251, 0.7145, 0.5477], ["Sc", 0.5455, 0.0814, 0.5238], ["O", 0.4753, 0.9634, 0.8389], ["Si", 0.4696, 0.6434, 0.5872]]}, "structure_after_r2scan": {"lattice_angstrom": [[11.229, 0.0, 0.0], [0.0, 11.229, 0.0], [0.0, 0.0, 32.945]], "sites_fractional": [["Ge", 0.0076, 0.0185, 0.4168], ["Ge", 0.2153, 0.2391, 0.4295], ["Ge", 0.0311, 0.4765, 0.4446], ["Ge", 0.2336, 0.7753, 0.4235], ["Ge", 0.4863, 0.0496, 0.4438], ["Ge", 0.7292, 0.251, 0.4459], ["Ge", 0.5057, 0.5244, 0.428], ["Ge", 0.7129, 0.7189, 0.4168], ["Ge", 0.3709, 0.1301, 0.3834], ["Ge", 0.3638, 0.6333, 0.383], ["Ge", 0.8462, 0.1404, 0.386], ["Ge", 0.8927, 0.6019, 0.3883], ["Si", 0.113, 0.3768, 0.3812], ["Si", 0.1111, 0.8767, 0.3744], ["Si", 0.6256, 0.3718, 0.3873], ["Si", 0.6166, 0.8912, 0.3844], ["Si", 0.2513, 0.9983, 0.3407], ["Si", 0.2448, 0.4969, 0.3421], ["Si", 0.7477, 0.9995, 0.3417], ["Si", 0.7484, 0.4963, 0.3446], ["Ge", 0.9932, 0.2461, 0.3418], ["Ge", 0.99, 0.7395, 0.34], ["Ge", 0.5042, 0.2542, 0.3423], ["Ge", 0.5015, 0.7562, 0.3423], ["Ge", 0.1264, 0.1236, 0.2982], ["Ge", 0.3736, 0.3764, 0.2982], ["Ge", 0.1264, 0.6236, 0.2982], ["Ge", 0.3736, 0.8764, 0.2982], ["Ge", 0.6264, 0.1236, 0.2982], ["Ge", 0.8736, 0.3764, 0.2982], ["Ge", 0.6264, 0.6236, 0.2982], ["Ge", 0.8736, 0.8764, 0.2982], ["Ge", 0.0014, 0.9986, 0.2547], ["Ge", 0.2486, 0.2514, 0.2547], ["Ge", 0.0014, 0.4986, 0.2547], ["Ge", 0.2486, 0.7514, 0.2547], ["Ge", 0.5014, 0.9986, 0.2547], ["Ge", 0.7486, 0.2514, 0.2547], ["Ge", 0.5014, 0.4986, 0.2547], ["Ge", 0.7486, 0.7514, 0.2547], ["Ge", 0.3736, 0.1236, 0.2121], ["Ge", 0.3736, 0.6236, 0.2121], ["Ge", 0.8736, 0.1236, 0.2121], ["Ge", 0.8736, 0.6236, 0.2121], ["Si", 0.1264, 0.3764, 0.2121], ["Si", 0.1264, 0.8764, 0.2121], ["Si", 0.6264, 0.3764, 0.2121], ["Si", 0.6264, 0.8764, 0.2121], ["Si", 0.2486, 0.9986, 0.1704], ["Si", 0.2486, 0.4986, 0.1704], ["Si", 0.7486, 0.9986, 0.1704], ["Si", 0.7486, 0.4986, 0.1704], ["Ge", 0.0014, 0.2514, 0.1704], ["Ge", 0.0014, 0.7514, 0.1704], ["Ge", 0.5014, 0.2514, 0.1704], ["Ge", 0.5014, 0.7514, 0.1704], ["Ge", 0.1264, 0.1236, 0.1278], ["Ge", 0.3736, 0.3764, 0.1278], ["Ge", 0.1264, 0.6236, 0.1278], ["Ge", 0.3736, 0.8764, 0.1278], ["Ge", 0.6264, 0.1236, 0.1278], ["Ge", 0.8736, 0.3764, 0.1278], ["Ge", 0.6264, 0.6236, 0.1278], ["Ge", 0.8736, 0.8764, 0.1278], ["Ge", 0.9956, 0.0016, 0.0866], ["Ge", 0.2594, 0.2438, 0.0856], ["Ge", 0.0039, 0.4957, 0.0834], ["Ge", 0.2513, 0.7522, 0.0831], ["Ge", 0.5026, 0.997, 0.0823], ["Ge", 0.749, 0.2541, 0.0819], ["Ge", 0.504, 0.5013, 0.0832], ["Ge", 0.7554, 0.7431, 0.0843], ["Ge", 0.374, 0.1196, 0.0367], ["Ge", 0.3797, 0.628, 0.0395], ["Ge", 0.8731, 0.1199, 0.0404], ["Ge", 0.8783, 0.6178, 0.0386], ["Si", 0.139, 0.3719, 0.0456], ["Si", 0.1202, 0.8815, 0.0456], ["Si", 0.638, 0.392, 0.0387], ["Si", 0.6362, 0.8714, 0.0443], ["Si", 0.1909, 0.0397, 0.0051], ["Si", 0.2769, 0.4742, 0.0033], ["Si", 0.7758, 0.964, 0.9994], ["Si", 0.736, 0.5376, 0.9878], ["Ge", 0.0501, 0.2119, 0.0085], ["Ge", 0.9916, 0.7728, 0.9998], ["Ge", 0.4955, 0.2751, 0.0006], ["Ge", 0.5329, 0.7363, 0.9983], ["N", 0.2121, 0.6591, 0.8933], ["N", 0.3658, 0.6547, 0.6302], ["N", 0.6493, 0.6516, 0.9728], ["N", 0.4302, 0.3472, 0.7994], ["N", 0.9476, 0.1424, 0.7353], ["O", 0.7731, 0.5402, 0.7309], ["O", 0.9816, 0.4562, 0.687], ["O", 0.8397, 0.9695, 0.883], ["O", 0.2037, 0.0213, 0.7599], ["O", 0.2613, 0.1327, 0.6883], ["Sc", 0.7401, 0.5558, 0.8879], ["Sc", 0.942, 0.3732, 0.9135], ["O", 0.365, 0.4781, 0.8666], ["O", 0.4359, 0.0422, 0.934], ["Si", 0.046, 0.6873, 0.7599], ["Si", 0.3559, 0.618, 0.8852], ["O", 0.6894, 0.7734, 0.7068], ["O", 0.1557, 0.7431, 0.6629], ["Sc", 0.34, 0.7406, 0.7639], ["Sc", 0.3993, 0.8303, 0.5101], ["Sc", 0.0545, 0.6297, 0.8557], ["N", 0.8688, 0.8588, 0.9796], ["O", 0.9965, 0.9802, 0.8026], ["N", 0.2274, 0.1028, 0.609], ["O", 0.0772, 0.001, 0.6695], ["N", 0.5454, 0.2545, 0.9486], ["O", 0.2271, 0.3264, 0.7338], ["O", 0.3226, 0.4954, 0.6957], ["Sc", 0.5141, 0.5122, 0.8227], ["N", 0.9581, 0.6808, 0.8018], ["O", 0.4038, 0.9597, 0.5474], ["Sc", 0.7262, 0.307, 0.847], ["Sc", 0.0086, 0.832, 0.6855], ["O", 0.8545, 0.9327, 0.6831], ["Si", 0.6466, 0.0691, 0.6224], ["Sc", 0.7483, 0.8646, 0.9223], ["O", 0.3875, 0.3938, 0.9868], ["N", 0.6114, 0.4396, 0.875], ["O", 0.0126, 0.9353, 0.4643], ["Si", 0.149, 0.9839, 0.4761], ["N", 0.0941, 0.7349, 0.9599], ["O", 0.1753, 0.427, 0.8176], ["O", 0.6426, 0.9498, 0.6516], ["O", 0.4391, 0.832, 0.9691], ["O", 0.4385, 0.4829, 0.581], ["O", 0.6404, 0.3628, 0.6299], ["Sc", 0.2513, 0.4725, 0.5852], ["Si", 0.5304, 0.2613, 0.7722], ["O", 0.4317, 0.592, 0.7692], ["O", 0.5034, 0.271, 0.7243], ["Sc", 0.1453, 0.1727, 0.7349], ["N", 0.5585, 0.1595, 0.875], ["N", 0.3198, 0.3284, 0.6304], ["Si", 0.3015, 0.7778, 0.6578], ["O", 0.2089, 0.8466, 0.8092], ["Si", 0.4467, 0.8987, 0.9252], ["O", 0.6651, 0.3217, 0.7848], ["N", 0.1823, 0.6233, 0.7558], ["O", 0.198, 0.5107, 0.9645], ["O", 0.4292, 0.594, 0.9268], ["Si", 0.268, 0.468, 0.4818], ["Sc", 0.3556, 0.2948, 0.6922], ["O", 0.0673, 0.8361, 0.7464], ["N", 0.2498, 0.8625, 0.4679], ["O", 0.1811, 0.5479, 0.4494], ["Sc", 0.143, 0.5744, 0.6891], ["O", 0.7547, 0.7404, 0.8737], ["N", 0.233, 0.319, 0.4762], ["O", 0.0112, 0.79, 0.8744], ["O", 0.3933, 0.1205, 0.4808], ["O", 0.4325, 0.1964, 0.5568], ["N", 0.3295, 0.2575, 0.907], ["O", 0.5224, 0.8417, 0.7719], ["N", 0.9802, 0.6652, 0.7138], ["Si", 0.1213, 0.9256, 0.7804], ["N", 0.775, 0.1448, 0.629], ["Si", 0.1999, 0.2479, 0.6136], ["Sc", 0.6084, 0.6588, 0.7432], ["Sc", 0.6744, 0.5449, 0.6386], ["O", 0.619, 0.1361, 0.4587], ["O", 0.569, 0.8556, 0.903], ["Sc", 0.4007, 0.0302, 0.6022], ["O", 0.6174, 0.0307, 0.5756], ["O", 0.0376, 0.2523, 0.9557], ["N", 0.6975, 0.0096, 0.9597], ["Sc", 0.8155, 0.2881, 0.7477], ["Si", 0.0023, 0.4023, 0.6394], ["N", 0.865, 0.4526, 0.855], ["Sc", 0.2852, 0.4666, 0.7661], ["O", 0.1832, 0.3057, 0.5679], ["Si", 0.9635, 0.122, 0.7858], ["N", 0.3128, 0.9202, 0.6455], ["O", 0.8227, 0.233, 0.8995], ["O", 0.3457, 0.1319, 0.8352], ["O", 0.4085, 0.4911, 0.4687], ["Si", 0.8789, 0.566, 0.6979], ["O", 0.4348, 0.6833, 0.8494], ["O", 0.0738, 0.27, 0.6423], ["O", 0.6746, 0.9944, 0.7306], ["O", 0.7993, 0.4777, 0.948], ["Si", 0.4113, 0.6026, 0.6794], ["Sc", 0.4689, 0.4226, 0.9165], ["Sc", 0.014, 0.3475, 0.8201], ["O", 0.0264, 0.5374, 0.9125], ["O", 0.241, 0.5122, 0.5267], ["Sc", 0.8677, 0.8377, 0.8376], ["Sc", 0.9124, 0.1069, 0.6745], ["Sc", 0.4811, 0.3098, 0.6019], ["O", 0.5985, 0.645, 0.5996], ["N", 0.1433, 0.0938, 0.4369], ["Sc", 0.824, 0.5484, 0.7939], ["N", 0.6073, 0.6381, 0.4432], ["O", 0.5216, 0.1437, 0.6325], ["Sc", 0.6848, 0.1482, 0.924], ["Sc", 0.3018, 0.3156, 0.843], ["O", 0.8264, 0.6112, 0.6555], ["O", 0.5222, 0.9276, 0.4774], ["N", 0.5502, 0.1069, 0.788], ["N", 0.3674, 0.7323, 0.7024], ["O", 0.1767, 0.015, 0.9569], ["Si", 0.1351, 0.6095, 0.9353], ["Si", 0.2153, 0.0329, 0.6544], ["Si", 0.4532, 0.1753, 0.9147], ["O", 0.9221, 0.405, 0.7721], ["N", 0.6576, 0.6258, 0.8046], ["N", 0.8666, 0.1879, 0.8176], ["O", 0.3209, 0.8758, 0.9004], ["Sc", 0.2709, 0.1905, 0.5249], ["O", 0.109, 0.4961, 0.6268], ["O", 0.1705, 0.0468, 0.5182], ["O", 0.5497, 0.5662, 0.685], ["Sc", 0.1392, 0.8559, 0.9136], ["O", 0.0553, 0.2678, 0.8786], ["Sc", 0.1677, 0.1721, 0.9176], ["Sc", 0.9395, 0.113, 0.87], ["Sc", 0.5846, 0.7902, 0.8381], ["Si", 0.4889, 0.0912, 0.8349], ["Si", 0.711, 0.9064, 0.6927], ["Si", 0.7693, 0.294, 0.6388], ["Si", 0.6099, 0.965, 0.7739], ["Sc", 0.284, 0.9685, 0.848], ["O", 0.1271, 0.0286, 0.8799], ["O", 0.0896, 0.1948, 0.7955], ["O", 0.7056, 0.9124, 0.8085], ["N", 0.8705, 0.3853, 0.6172], ["O", 0.8004, 0.282, 0.6879], ["O", 0.42, 0.7026, 0.5487], ["Sc", 0.531, 0.07, 0.525], ["O", 0.4646, 0.948, 0.8407], ["Si", 0.4608, 0.628, 0.5878]]}, "definitions": "The barrier for holes is the channel's valence edge less the insulator's, and that for electrons is the insulator's conduction edge less the channel's. By our own rule, the glass's valence edge passes over one filled level for every 20 anions, which in oxides usually puts it 0.2 to 0.7 eV under the highest, and with nitrogen can put it further. Its conduction edge passes over up to as many empty levels that are spread over fewer than ten atoms.", "run_times": ["r²SCAN and HSE06 on the channel's crystal in our DFT code (8 atoms): 227 s on 16 vCPUs (AMD EPYC).", "melt, quench and vibrations of the glass with PET-MAD, 6 runs (112 atoms): 1,580 to 2,376 s each on 4 vCPUs (AMD EPYC, Intel Xeon).", "r²SCAN relaxation of the glass in our DFT code, 6 runs (112 atoms): 109 to 357 s each on 16 vCPUs (AMD EPYC, Intel Xeon).", "levels of the glass in our DFT code, once with HSE06 and twice with dielectric-dependent PBE0, 6 runs (112 atoms): 243 to 431 s each on 16 vCPUs (AMD EPYC, Intel Xeon).", "melt and quench of the insulator on the channel with PET-MAD, 10 runs (238 atoms): 592 to 5,732 s each on 16 vCPUs (AMD EPYC, Intel Xeon).", "r²SCAN relaxation of the stack in our DFT code, 10 runs (238 atoms): 177 to 465 s each on 16 vCPUs (AMD EPYC, Intel Xeon)."]}